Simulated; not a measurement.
{"formula": "CaAl2SiN4", "space_group": "Pmn2_1", "property": "infrared spectrum", "method": {"name": "r²SCAN, from the harmonic vibrations at Γ and the Born charges", "program": "dft", "known_error": "In our tests of r²SCAN on 200 measured infrared and Raman lines of 41 crystals, half of the frequencies were within 1.6% and nine in ten within 7%, soft ones worst, but no intensity was compared with a measurement."}, "notes": ["By symmetry, the optical modes are 10A2, seen in Raman spectra alone; and 13A1 + 9B1 + 13B2, seen in both Raman and infrared spectra.", "Only a few kinds of bond are examined in naming a mode's motion, so it may also stretch others.", "The lines are at their harmonic, transverse frequencies. Stability away from Γ wasn't calculated. Intensities are areas, averaged over directions and for a mole of the formula as it's written. A relative one has the largest as 100, and is null where symmetry forbids the line. Brackets give the direction of the field that is absorbed. Only the main shares of the kinetic energy are given.", "The remaining notes are on the crystal's structure and ground state.", "The gap in r²SCAN is typically 20 to 30% too narrow, by our tests."], "caution": "Some of these results are doubtful; see the notes after them.", "values": {"infrared_active_lines": 35, "strongest_line_cm-1": 660, "its_intensity_km_per_mol": 1106, "total_intensity_km_per_mol": 8820, "highest_polar_longitudinal_frequency_cm-1": 971, "lines": [{"frequency_cm-1": 179, "symmetry": "A1 (∥ c)", "relative_intensity": 0, "raman_active": true, "kinetic_energy": "Ca 71%"}, {"frequency_cm-1": 181, "symmetry": "A2", "relative_intensity": null, "raman_active": true, "kinetic_energy": "Ca 62%, N 28%"}, {"frequency_cm-1": 203, "symmetry": "B2 (∥ b)", "relative_intensity": 0, "raman_active": true, "kinetic_energy": "Ca 90%"}, {"frequency_cm-1": 234, "symmetry": "A2", "relative_intensity": null, "raman_active": true, "kinetic_energy": "Al 69%, N 31%"}, {"frequency_cm-1": 262, "symmetry": "B1 (∥ a)", "relative_intensity": 2, "raman_active": true, "kinetic_energy": "Ca 36%, Al 33%, N 28%"}, {"frequency_cm-1": 263, "symmetry": "A1 (∥ c)", "relative_intensity": 13, "raman_active": true, "kinetic_energy": "Ca 73%"}, {"frequency_cm-1": 267, "symmetry": "B2 (∥ b)", "relative_intensity": 10, "raman_active": true, "kinetic_energy": "Ca 60%, N 16%"}, {"frequency_cm-1": 303, "symmetry": "A1 (∥ c)", "relative_intensity": 0, "raman_active": true, "kinetic_energy": "Si 38%, N 26%, Al 19%"}, {"frequency_cm-1": 316, "symmetry": "A2", "relative_intensity": null, "raman_active": true, "kinetic_energy": "Al 76%, N 18%"}, {"frequency_cm-1": 316, "symmetry": "B2 (∥ b)", "relative_intensity": 5, "raman_active": true, "kinetic_energy": "Si 37%, N 28%, Al 22%"}, {"frequency_cm-1": 330, "symmetry": "B1 (∥ a)", "relative_intensity": 0, "raman_active": true, "kinetic_energy": "Al 67%, Ca 21%"}, {"frequency_cm-1": 378, "symmetry": "A2", "relative_intensity": null, "raman_active": true, "kinetic_energy": "Al 36%, Si 33%, N 26%"}, {"frequency_cm-1": 382, "symmetry": "B2 (∥ b)", "relative_intensity": 2, "raman_active": true, "kinetic_energy": "N 69%, Al 23%"}, {"frequency_cm-1": 393, "symmetry": "A1 (∥ c)", "relative_intensity": 0, "raman_active": true, "kinetic_energy": "Al 47%, N 36%"}, {"frequency_cm-1": 414, "symmetry": "A2", "relative_intensity": null, "raman_active": true, "kinetic_energy": "Al 53%, N 24%, Si 15%"}, {"frequency_cm-1": 416, "symmetry": "B1 (∥ a)", "relative_intensity": 15, "raman_active": true, "kinetic_energy": "Al 71%, Si 18%"}, {"frequency_cm-1": 428, "symmetry": "A1 (∥ c)", "relative_intensity": 0, "raman_active": true, "kinetic_energy": "Al 56%, N 37%"}, {"frequency_cm-1": 445, "symmetry": "B2 (∥ b)", "relative_intensity": 2, "raman_active": true, "kinetic_energy": "Al 63%, N 31%"}, {"frequency_cm-1": 453, "symmetry": "B1 (∥ a)", "relative_intensity": 52, "raman_active": true, "kinetic_energy": "N 37%, Al 37%, Ca 16%"}, {"frequency_cm-1": 467, "symmetry": "A1 (∥ c)", "relative_intensity": 40, "raman_active": true, "kinetic_energy": "N 52%, Al 34%"}, {"frequency_cm-1": 497, "symmetry": "A2", "relative_intensity": null, "raman_active": true, "kinetic_energy": "N 69%, Ca 20%"}, {"frequency_cm-1": 501, "symmetry": "A1 (∥ c)", "relative_intensity": 0, "raman_active": true, "kinetic_energy": "N 40%, Si 30%, Al 29%"}, {"frequency_cm-1": 504, "symmetry": "B2 (∥ b)", "relative_intensity": 19, "raman_active": true, "kinetic_energy": "N 53%, Al 40%"}, {"frequency_cm-1": 521, "symmetry": "B1 (∥ a)", "relative_intensity": 14, "raman_active": true, "kinetic_energy": "N 83%"}, {"frequency_cm-1": 538, "symmetry": "B2 (∥ b)", "relative_intensity": 0, "raman_active": true, "kinetic_energy": "Al 35%, N 32%, Si 31%"}, {"frequency_cm-1": 538, "symmetry": "A1 (∥ c)", "relative_intensity": 10, "raman_active": true, "kinetic_energy": "N 66%, Al 32%"}, {"frequency_cm-1": 544, "symmetry": "A2", "relative_intensity": null, "raman_active": true, "kinetic_energy": "N 69%, Al 24%"}, {"frequency_cm-1": 576, "symmetry": "B1 (∥ a)", "relative_intensity": 2, "raman_active": true, "kinetic_energy": "N 66%, Al 23%"}, {"frequency_cm-1": 593, "symmetry": "B2 (∥ b)", "relative_intensity": 65, "raman_active": true, "kinetic_energy": "N 45%, Si 31%, Al 22%"}, {"frequency_cm-1": 605, "symmetry": "B2 (∥ b)", "relative_intensity": 33, "raman_active": true, "kinetic_energy": "N 71%, Al 28%"}, {"frequency_cm-1": 610, "symmetry": "A1 (∥ c)", "relative_intensity": 35, "raman_active": true, "kinetic_energy": "N 57%, Si 30%"}, {"frequency_cm-1": 660, "symmetry": "B1 (∥ a)", "relative_intensity": 100, "raman_active": true, "kinetic_energy": "N 72%, Si 17%"}, {"frequency_cm-1": 677, "symmetry": "B1 (∥ a)", "relative_intensity": 9, "raman_active": true, "kinetic_energy": "N 84%, Al 15%"}, {"frequency_cm-1": 682, "symmetry": "A2", "relative_intensity": null, "raman_active": true, "kinetic_energy": "N 84%"}, {"frequency_cm-1": 685, "symmetry": "B2 (∥ b)", "relative_intensity": 89, "raman_active": true, "kinetic_energy": "N 67%, Si 24%"}, {"frequency_cm-1": 705, "symmetry": "A1 (∥ c)", "relative_intensity": 83, "raman_active": true, "kinetic_energy": "N 65%, Si 22%"}, {"frequency_cm-1": 705, "symmetry": "A2", "relative_intensity": null, "raman_active": true, "kinetic_energy": "N 84%"}, {"frequency_cm-1": 736, "symmetry": "A1 (∥ c)", "relative_intensity": 17, "raman_active": true, "kinetic_energy": "N 91%", "motion": "stretches Si–N"}, {"frequency_cm-1": 754, "symmetry": "B2 (∥ b)", "relative_intensity": 8, "raman_active": true, "kinetic_energy": "N 84%", "motion": "stretches Si–N"}, {"frequency_cm-1": 793, "symmetry": "A1 (∥ c)", "relative_intensity": 43, "raman_active": true, "kinetic_energy": "N 84%", "motion": "stretches Si–N"}, {"frequency_cm-1": 809, "symmetry": "B2 (∥ b)", "relative_intensity": 0, "raman_active": true, "kinetic_energy": "N 86%", "motion": "stretches Si–N"}, {"frequency_cm-1": 850, "symmetry": "B1 (∥ a)", "relative_intensity": 75, "raman_active": true, "kinetic_energy": "N 77%, Si 21%", "motion": "stretches Si–N"}, {"frequency_cm-1": 867, "symmetry": "A1 (∥ c)", "relative_intensity": 24, "raman_active": true, "kinetic_energy": "N 89%", "motion": "stretches Si–N"}, {"frequency_cm-1": 873, "symmetry": "A2", "relative_intensity": null, "raman_active": true, "kinetic_energy": "N 69%, Si 31%", "motion": "stretches Si–N"}, {"frequency_cm-1": 921, "symmetry": "B2 (∥ b)", "relative_intensity": 28, "raman_active": true, "kinetic_energy": "N 84%", "motion": "stretches Si–N"}]}, "structure": {"cell": {"a": 6.695, "b": 5.359, "c": 5.097}, "sites": [["Ca", "2a", 0, 0.17, 0], ["Al", "4b", 0.2487, 0.3364, 0.4801], ["Si", "2a", 0, 0.8059, 0.4777], ["N", "2a", 0, 0.1369, 0.5259], ["N", "2a", 0, 0.7546, 0.1369], ["N", "4b", 0.2034, 0.656, 0.6167]], "relaxed_in": "r²SCAN", "starting_structure": "a calculated one from the Alexandria database"}, "ground_state": {"method": "r²SCAN", "program": "dft", "energy_above_hull_meV_per_atom": 91, "magnetic_order": "none"}, "notes_on_the_results": {"notes": ["The second strongest line, at 685 cm⁻¹, is 89% as strong as the strongest, so a small error could make them change places.", "The Born charges, as means over directions and each element's atoms, are 2.30 for Ca, 2.64 for Al, 3.01 for Si and −2.65 for N. A line's dipole needn't follow from the mean Born charges, since their principal values run from −3.16 to −2.21 for N."]}, "run_times": {"this_property": ["r²SCAN DFPT Γ-point phonons, permittivity and Born charges with their ground state (16 atoms, 54 k-points, further k-points of its own for the field's response): 33 s on 16 vCPUs (Intel Xeon)."]}}